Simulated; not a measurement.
{"material": "amorphous Hf₇₄Si₂₆ oxide", "nominal_atomic_percent": {"Hf": 24.67, "O": 66.67, "Si": 8.67}, "how_its_cells_were_made": "The learned potential PET-MAD-S 1.6 cooled 6 melts of about 102 atoms (starting temperature 4300 to 4400 K) at 94 to 98 K/ps, with its pressure corrected to DFT's, to 45% of their starting temperature, and then to 300 K in a few ps. VASP, in r²SCAN+rVV10 without spin, then relaxed each glass's atoms and volume at 0 K. Springs kept the hot anions from pairing. So fast a quench leaves more disorder than a real glass has, and the composition may really crystallise or unmix.", "cell": "Number 4 of 6. One cell's values scatter about the glass's.", "atoms_in_the_cell": {"Hf": 25, "O": 68, "Si": 9}, "structure": {"method": "A learned potential's quench, last relaxed in r²SCAN+rVV10 by our DFT code.", "cubic_cell_side_angstrom": 10.971, "positions_angstrom": {"Hf": [[6.4, 4.5, 2.14], [7.08, 7.39, 8.54], [5.05, 9.77, 9.6], [0.52, 2.96, 5.59], [7.6, 0.09, 6.47], [3.19, 0.64, 3.81], [6.85, 7.46, 0.93], [8.36, 10.23, 1.54], [8.62, 2.95, 8.04], [3.72, 3.79, 4.2], [0.51, 1.18, 2.28], [1.75, 8.58, 4.31], [4.87, 3.95, 7.71], [10.19, 8.37, 7.23], [4.26, 6.14, 10.25], [8.85, 5.51, 6.19], [1.47, 5.63, 7.07], [9.5, 6.98, 2.78], [9.76, 6.17, 10.06], [2.47, 9.58, 7.49], [4.3, 6.85, 6.42], [8.63, 1.97, 3.17], [10.32, 10.47, 4.77], [4.38, 1.33, 1.03], [8.64, 10.13, 9.46]], "O": [[3.06, 8.87, 9.31], [10.94, 1.02, 6.28], [2.98, 6.56, 8.27], [4.85, 10.88, 2.69], [0.72, 9.45, 6.08], [9.58, 3.53, 6.2], [9.73, 7.2, 0.73], [2.39, 2.2, 4.85], [6.83, 9.46, 8.36], [5.46, 5.74, 0.82], [1.67, 0.6, 8.25], [10.92, 5.58, 2.6], [4.2, 10.19, 0.47], [2.52, 6.9, 10.79], [5.07, 2.93, 5.66], [0.66, 6.25, 9.12], [7.65, 6.03, 2.1], [2.94, 9.36, 2.83], [9.99, 4.4, 10.85], [5.89, 0.83, 10.33], [4.17, 4.39, 9.46], [10.69, 8.52, 3.85], [7.2, 3.15, 3.97], [9.62, 10.59, 0.08], [8.1, 0.76, 8.31], [1.01, 8.46, 8.39], [2.36, 4.32, 2.81], [2.46, 1.05, 1.89], [8.18, 2.53, 10.35], [6.42, 3.04, 8.78], [5.06, 8.04, 4.97], [8.87, 5.98, 4.36], [8.29, 3.52, 1.78], [5.78, 2.96, 0.62], [10.69, 6.53, 6.58], [7.64, 6.46, 10.19], [1.09, 4.86, 4.96], [4.52, 8.85, 7.24], [10.69, 2.35, 3.69], [9.9, 10.96, 2.75], [3.34, 10.14, 5.4], [3.56, 5.0, 6.2], [5.2, 4.93, 3.62], [2.06, 6.83, 3.55], [5.26, 8.24, 1.87], [5.9, 10.6, 5.61], [9.18, 8.17, 9.01], [4.33, 2.31, 2.96], [6.93, 4.58, 6.3], [5.45, 7.8, 9.99], [7.44, 0.9, 2.04], [8.17, 7.28, 6.88], [1.2, 10.91, 3.89], [10.35, 10.38, 8.3], [8.87, 4.91, 8.38], [10.22, 2.07, 1.07], [8.59, 0.69, 4.78], [1.17, 3.76, 7.29], [5.55, 6.16, 7.88], [9.02, 9.63, 6.15], [8.05, 8.51, 2.43], [7.38, 2.12, 6.45], [3.99, 0.03, 8.34], [3.22, 1.64, 10.35], [2.43, 7.64, 6.08], [3.55, 2.49, 7.79], [10.36, 2.1, 8.61], [7.24, 9.41, 10.97]], "Si": [[6.52, 2.33, 10.25], [3.12, 1.35, 8.78], [9.22, 3.19, 0.49], [1.95, 7.43, 9.34], [0.04, 0.83, 7.92], [4.31, 9.49, 1.98], [6.64, 3.21, 5.48], [1.32, 5.41, 3.37], [4.83, 9.45, 5.71]]}}, "density": {"method": "The volume that VASP's r²SCAN+rVV10 gave after the learned potential's quench.", "known_error": "It was 4% from the measured density (root mean square) in 45 oxide glasses and dense films.", "g_per_cm3": 7.3}, "thermal_conductivity": {"method": "Calculated by the harmonic theory of Allen and Feldman, in r²SCAN+rVV10 without spin, by our plane-wave PAW DFT code. That relaxed the cell's atoms again at its volume, to 0.003 eV/Å, and found its force constants by perturbation theory, at 500 eV and Γ. They were interpolated to 4×4×4 wavevectors, with the long-ranged forces of the Born charges. A mode's diffusivity sums its couplings to the others by the heat flux, and we gave that sum's delta function a Gaussian's standard deviation of 1.2 meV, which is four spacings of the lower half of the modes. The modes have Bose–Einstein statistics, and the structure is frozen at every temperature. Anharmonicity, the long free paths of sound waves, any electrons' heat and a film's interfaces are left out.", "known_error": "It usually reads low, and it failed its check on films. For about 55 bulk oxide glasses at room temperature, it gave a median 0.8 of the measured value, and 0.65 to 1.1 for eight in ten. About a quarter of those were measured as diffusivities, which we multiplied by our own heat capacities. For 19 oxide and nitride films the median was 0.8 too, but that range was 0.5 to 1.6, and it predicted the changes between one laboratory's films no better than assuming none. In–Zn and In–Ga–Zn oxides read 0.45 to 0.75, and no oxide of Hf or Zr could be checked. Other temperatures are nearly unchecked, and the cold values can be much lower still, as Si₃N₄'s was at 100 K.", "cautions": ["Some of these results are doubtful; see the notes after them."], "at_300_k_w_per_m_k": 0.624, "along_x_y_and_z_at_300_k_w_per_m_k": [0.63, 0.655, 0.587], "by_temperature_w_per_m_k": {"100 K": 0.315, "150 K": 0.427, "200 K": 0.513, "250 K": 0.577, "300 K": 0.624, "400 K": 0.685, "500 K": 0.72, "600 K": 0.742}, "notes_on_the_results": {"cautions": ["In this cell, some interpolated modes away from Γ are imaginary, and are left out."]}}, "dielectric_response": {"method": "Perturbation theory in r²SCAN+rVV10 by our DFT code, on a shifted 2×2×2 mesh, with the ions' part from the harmonic modes at Γ. One soft mode can dominate that part in a cell.", "known_error": "These weren't themselves checked against measurements. In 356 oxide cells both constants were a median 2% above those of a method in VASP, whose static constant erred by about 25% against measured oxides. That one was 1.6 to 1.8 times too high for five of nine films with much La or Zr, and only 0.4 to 0.6 of the four highest measured constants, those of Nb₂O₅, SrTa₂O₆, LaLuO₃ and a bismuth borate.", "electronic_dielectric_constant": 3.65, "static_dielectric_constant": 14.0, "mean_born_charges_e": {"Hf": 4.76, "O": -2.21, "Si": 3.49}}, "run_times": ["r²SCAN+rVV10 relaxation, perturbation theory with a field and Allen–Feldman sums in our DFT code (102 atoms): 750 s on 16 vCPUs (AMD EPYC)."]}